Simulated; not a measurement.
{"formula": "NaAg2ThCl8", "space_group": "P2/m", "property": "band gap", "method": {"name": "HSE06, without phonons or spin–orbit coupling, but for the values that name the coupling", "program": "dft", "known_error": "We have no test on such magnets, and in our tests on 44 magnetic insulators of 3d metals HSE06 missed the measured gap by 0.7 eV on average."}, "notes": ["Whether the gap is direct is judged in the zone of the magnetic cell, which is twice as large as the crystal's primitive cell and folds its bands.", "That is with the moments along c, and is only an estimate, since a magnet's band edges may be other states in the two methods.", "The remaining notes are on the crystal's structure and ground state.", "r²SCAN+rVV10 can choose the wrong magnetic order, or give one to a crystal that really has none."], "caution": "The crystal's structure or ground state is in some doubt; see the notes after the results.", "structure": {"cell": {"a": 6.144, "b": 7.857, "c": 6.584, "beta": 94.36}, "sites": [["Na", "1a", 0, 0, 0], ["Ag", "2l", 0.5, 0.2321, 0.5], ["Th", "1b", 0, 0.5, 0], ["Cl", "2m", 0.2516, 0, 0.3588], ["Cl", "2n", 0.2714, 0.5, 0.3551], ["Cl", "4o", 0.2424, 0.2572, 0.8484]], "relaxed_in": "r²SCAN+rVV10", "starting_structure": "a calculated one from the Alexandria database"}, "values": {"band_gap_eV": 0.31, "gap_type": "indirect", "least_direct_gap_eV": 0.37, "band_gap_with_spin_orbit_eV": 0.31, "sizes_of_the_largest_moments_within_atomic_spheres_μB": {"Ag": 0.21, "Cl": 0.17}}, "ground_state": {"method": "r²SCAN+rVV10", "program": "dft", "energy_above_hull_meV_per_atom": 73, "band_gap_eV": 0.12, "band_gap_with_spin_orbit_eV": 0.12, "magnetic_order": "antiferromagnetic", "kind_of_order_is_decided_in_this_method": false}, "notes_on_the_results": {"notes": ["Spin–orbit coupling doesn't change the gap in r²SCAN+rVV10 on this structure, and so is taken not to change HSE06's.", "The coupling changes the ground state's gap by at most a third, and on average narrows its direct gaps by under a third of the least one, so the bands are taken not to be inverted by it.", "The remaining notes are on the crystal's structure and ground state.", "The magnetic order is undecided, since the lowest states are too close to rank with confidence."]}, "run_times": {"this_property": ["HSE06 single point with band energies, 2 runs (24 atoms, 18 k-points, spin-polarised): 57 s (bands at 6 k-points) and 1.7 min (bands at 7 k-points) on 32 vCPUs (Intel Xeon).", "PBEsol+U single point (24 atoms, 4 k-points, spin-polarised): 14 s on 4 vCPUs (Intel Xeon).", "HSE06 single point (24 atoms, 18 k-points, spin-polarised): 66 s on 32 vCPUs (Intel Xeon).", "Together these used 2.0 vCPU-hours."]}}